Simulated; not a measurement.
{"formula": "YScAsSe", "space_group": "R3m", "property": "Bader charges", "method": {"name": "r²SCAN, with Bader's analysis of the density", "program": "our DFT code", "known_error": "In our tests on over 100 crystals, our DFT code's and VASP's mean charges of an element differed by 0.01 e in the median, and by about 0.3 e at most, in perchlorates, where our DFT code's match a calculation with all the electrons."}, "notes": ["A Bader charge is not an oxidation state: in a salt it's usually smaller, and in an alloy it also counts how the atoms share the space.", "Our own script averages the atoms' charges, and gives any maximum of the density on a bond between two like atoms of a non-metal or metalloid to those atoms.", "Electrons between the atoms, as in an electride, count as an atom's unless the density has a maximum there."], "values": {"mean_charges_e": {"Y": 1.68, "Sc": 1.66, "As": -1.9, "Se": -1.44}, "mean_basin_volumes_Å3": {"Y": 16.8, "Sc": 11.4, "As": 31.0, "Se": 31.6}}, "structure": {"cell": {"a": 3.916, "c": 20.497}, "sites": [["Y", "3a", 0, 0, 0], ["Sc", "3a", 0, 0, 0.1803], ["As", "3a", 0, 0, 0.5826], ["Se", "3a", 0, 0, 0.7617]], "relaxed_in": "r²SCAN", "starting_structure": "a calculated one from the Alexandria database"}, "ground_state": {"method": "r²SCAN", "program": "our DFT code", "energy_above_hull_meV_per_atom": 84, "magnetic_order": "none"}, "run_times": {"this_property": ["Our DFT code, r²SCAN single point with Bader charges (4 atoms, 2,916 k-points): 71 s on 4 vCPUs (Intel Xeon)."]}}